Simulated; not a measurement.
{"formula": "URu2Si2", "space_group": "I4/mmm", "property": "relaxed structure and ground state", "method": {"name": "vdW-DF2", "program": "VASP 6.6.1", "in_general": "The crystal is relaxed with density functional theory in VASP, a plane-wave PAW code, using vdW-DF2, a nonlocal van der Waals functional, with spin. DFT starts from a learned potential's guess (PET-MAD or PET-OMat) where that lies near the starting structure, and from the starting structure too where the guess goes far. A few collinear magnetic orders are tried wherever a moment survives, and the relaxation keeps the starting symmetry unless such an order lowers it. All this is at 0 K, for perfectly ordered crystals, without zero-point energy, spin–orbit coupling or a Hubbard U. VASP gives the energies, forces and stresses, and our own optimiser moves the atoms and the cell, with the stress corrected for the finite cutoff.", "caveats": ["The moments on uranium are the spins alone, without the orbital moment, which opposes the spin and is usually as large or larger. The real moments on uranium, and their order, may be quite different, and in many such metals they vanish.", "Spin–orbit coupling, which is left out, splits the 5f bands of uranium, and DFT can miss strong correlation in them, so the real states at the Fermi level may be quite different.", "A partly filled f shell can have several states, which VASP didn't search, so this one may not be the lowest. We haven't tested this functional against measurements on such crystals."]}, "notes": ["The moments on uranium are the spins alone, without the orbital moment, which opposes the spin and is usually as large or larger. The real moments on uranium, and their order, may be quite different, and in many such metals they vanish.", "Uranium has no stable isotope, so this crystal is radioactive.", "A partly filled f shell can have several states, which VASP didn't search, so this one may not be the lowest. We haven't tested this functional against measurements on such crystals."], "caution": "Some of these results are doubtful; see the notes after them.", "structure": {"cell": {"a": 4.277, "c": 9.785}, "sites": [["U", "2a", 0, 0, 0], ["Ru", "4d", 0, 0.5, 0.25], ["Si", "4e", 0, 0, 0.3711]], "relaxed_in": "vdW-DF2", "starting_structure": "a measured one from the Crystallography Open Database", "before_relaxation": {"space_group": "I4/mmm", "cell": {"a": 4.13, "c": 9.6}, "sites": [["U", "2a", 0, 0, 0], ["Ru", "4d", 0, 0.5, 0.25], ["Si", "4e", 0, 0, 0.371]]}}, "values": {"volume_Å3_per_atom": 17.9, "density_g_per_cm3": 9.21, "formation_energy_eV_per_atom": -0.648, "band_gap_eV": 0.0, "magnetic_order": "ferromagnetic", "net_spin_moment_μB_per_formula_unit": 2.31, "largest_atomic_spin_moment_μB": 2.27}, "measured": ["Measured at an unlisted temperature: a = 4.130 Å and c = 9.600 Å (Burlet et al., Journal of Magnetism and Magnetic Materials 108, 202, 1992; COD 1539916). The relaxed volume is 9.3% larger. In the measured cell, the relaxed fractional coordinates put every atom within 0.01 Å of its measured place."], "notes_on_the_results": {"notes": ["Relaxed URu₂Si₂: space group I4/mmm, 5 atoms in the primitive cell, 17.90 Å³ per atom, 9.21 g/cm³", "Neighbours: U has 8 Ru at 3.25 Å and 8 Si at 3.28 Å [2 more Si at 3.63 Å]. Ru has 4 Si at 2.44 Å, 4 Ru at 3.02 Å and 4 U at 3.25 Å. Si has 4 Ru at 2.44 Å, 1 Si at 2.52 Å and 4 U at 3.28 Å [1 more U at 3.63 Å].", "Formation energy: −0.648 eV per atom, from α-U (space group Cmcm), hcp Ru (space group P6_3/mmc) and Si (space group Fd-3m).", "Magnetism: undecided, since the lowest states are too close to rank with confidence. One has opposed spins and no net moment, and the results here are for another, which is ferromagnetic, with a net moment of 2.31 μB per formula unit (μ₀M = 0.301 T). The moments within atomic spheres, whose radii are about 0.4 of each atom's shortest bond and so grow with it, are U 2.27, Ru −0.11 μB.", "No state is clearly lower than this one, of those found from seven collinear starts. On the structure relaxed from parallel spins, rougher runs with fewer k-points give the states these energies in meV per U, by the share of U–U pairs that are opposed: half at 4.28 Å, 1/4 at 5.75 Å and half at 6.05 Å, −1.3; parallel, 0; all at 4.28 Å, half at 5.75 Å and none at 6.05 Å, +2.5; half at 4.28 Å, half at 5.75 Å and all at 6.05 Å, +6.5. With each relaxed and with the full k-points, the best other state lies 1.8 meV per U lower. That is within these runs' error, and here parallel spins are shown. The list leaves out further states, from +15.2 up.", "Band gap (vdW-DF2): none, so it is a metal. The density of states at the Fermi level, averaged over about 0.1 eV, is 0.61 per eV per atom. Its spin polarisation is 11%, in favour of the majority spin. Spin–orbit coupling, which is left out, splits the 5f bands of uranium, and DFT can miss strong correlation in them, so the real states at the Fermi level may be quite different."]}, "run_times": {"this_calculation": ["VASP, vdW-DF2 single point, 9 runs: from 98 s (5 atoms, 256 k-points, spin-polarised, light settings) to 21 min (10 atoms, 256 k-points, spin-polarised) on 16 vCPUs, summing to 68 min.", "VASP, vdW-DF2 single point, 3 runs (20 atoms, spin-polarised): from 7.9 min (108 k-points, light settings) to 17 min (128 k-points) on 32 vCPUs (AMD EPYC), summing to 36 min.", "The learned potential PET-OMat, finite-difference Hessian to precondition DFT's relaxation, 3 runs: from 9 s (20 atoms) to 10 s (5 atoms) on 4 vCPUs (Intel Xeon), summing to 28 s.", "VASP, vdW-DF2 relaxation, 2 runs (spin-polarised): 4.3 min (5 atoms, 200 k-points, 4 steps) and 24 min (10 atoms, 135 k-points, 3 steps) on 16 vCPUs (AMD EPYC).", "VASP, vdW-DF2 relaxation (20 atoms, 60 k-points, spin-polarised, 4 steps): 20 min on 32 vCPUs (AMD EPYC).", "VASP, vdW-DF2 single point with band energies (5 atoms, 512 k-points, bands at 114 k-points, spin-polarised): 3.5 min on 16 vCPUs (AMD EPYC).", "Together these used 56 vCPU-hours."]}}